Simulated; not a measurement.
{"formula": "Bi4Se3S3", "space_group": "Pmc2_1", "property": "self-trapping of a carrier as a small polaron", "of": {"carrier": "electron"}, "method": {"name": "r²SCAN+rVV10 supercell at one k-point, searched from several distortions in PBEsol, with the carrier's self-interaction avoided by taking its energy from an orbital of the distorted, neutral cell and its forces from a run with a twentieth of it", "program": "VASP 6.6.1, with our DFT code for the permittivities", "known_error": "In 34 cases in oxides and halides, of which only three were free holes, it agreed with measurement on whether a carrier traps itself."}, "notes": ["A starting distortion around a single atom was calculated for Bi, and for no other element. A lower state may have been missed, since the starting structures covered three of the four sites of Bi.", "Only a few of the crystal's bonds and sites were distorted, so a trap elsewhere isn't ruled out.", "The values leave out spin–orbit coupling.", "The remaining notes are on the crystal's structure and ground state.", "Without spin–orbit coupling, the gap in r²SCAN+rVV10 of a compound of Pb, Bi or Po can be far wider than the real one, as it is in PbTe and Bi₂Te₃.", "With spin–orbit coupling a gap in r²SCAN+rVV10 is usually too narrow, so it needn't be nearer the real one than the gap without."], "values": {"trapping_energy_eV": 0.0}, "structure": {"cell": {"a": 4.062, "b": 11.312, "c": 11.572}, "sites": [["Bi", "2a", 0, 0.0877, 0], ["Bi", "2a", 0, 0.2911, 0.3265], ["Bi", "2b", 0.5, 0.2114, 0.6505], ["Bi", "2b", 0.5, 0.4215, 0.9702], ["Se", "2a", 0, 0.0469, 0.7099], ["Se", "2a", 0, 0.3846, 0.5433], ["Se", "2b", 0.5, 0.1177, 0.4337], ["S", "2a", 0, 0.3075, 0.8651], ["S", "2b", 0.5, 0.1991, 0.1063], ["S", "2b", 0.5, 0.4456, 0.2738]], "relaxed_in": "r²SCAN+rVV10", "starting_structure": "a calculated one from the Materials Project"}, "ground_state": {"method": "r²SCAN+rVV10", "program": "our DFT code", "energy_above_hull_meV_per_atom": 11, "magnetic_order": "none"}, "notes_on_the_results": {"notes": ["The supercell has 60 atoms, and its images lie 11.3 Å apart. In that cell, at one mean-value k-point, away from Γ, VASP relaxed five starting distortions with PBEsol, in which none bound the electron, and then the likeliest of them with r²SCAN+rVV10. In r²SCAN+rVV10, at that k-point, the undistorted cell's lowest empty orbital is 71% on Bi, 19% on Se and 10% on S, counting only what lies within spheres about the atoms, which would miss much of it if it is s-like.", "No self-trapped electron was found. From the likeliest starting structure it spread too far to count as localised in both functionals, even when the forces that it exerts on the atoms were artificially increased. So the trapping energy is given as 0. A large polaron, wider than the cell, isn't ruled out."]}, "run_times": {"this_property": ["Our DFT code, r²SCAN single point, 2 runs (20 atoms): 25 s (20 k-points) and 49 s (84 k-points) on 4 vCPUs (AMD EPYC).", "Our DFT code, r²SCAN single point with band energies, 2 runs (20 atoms, 20 k-points): 19 s (bands at 18 k-points) and 28 s (bands at 59 k-points) on 16 vCPUs (AMD EPYC).", "Our DFT code, r²SCAN single point with band energies (20 atoms, 20 k-points, bands at 7 k-points): 31 s on 4 vCPUs (AMD EPYC).", "Our DFT code, r²SCAN DFPT Γ-point phonons, permittivity and Born charges with their ground state (20 atoms, 40 k-points, further k-points of its own for the field's response): 5.7 min on 16 vCPUs (AMD EPYC)."]}}